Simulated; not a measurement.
{"series": "The ions of WO2(NMe2)ₙ, in the gas", "what_changes": "the number of NMe2 ligands, n", "about": "These values are gathered from the members' own records, and the series may have further members that aren't given here. A pair of members is compared in the methods that have both. The methods disagree on it if two put it in opposite orders, each by more than any stated margin, and it's otherwise too close to tell if one is within that margin. Signs are counted likewise. A percentage is null where the mean size is within the margin. Agreement between methods doesn't show that they're right.", "quantities": [{"quantity": "the vertical ionisation energy, in eV", "methods_and_checks": ["Single points in PySCF, in a triple-zeta basis with diffuse functions (quadruple zeta for CCSD(T)), on ωB97X-D3(BJ) structures, with a shared spin–orbit shift and, unless the value is vertical, zero-point energy. A member may never have been made. The check that follows covers only the members that are marked as within it. On 24 measured vertical ionisation energies of transition metals' compounds (d⁰ and d¹⁰ halides and oxides, metallocenes and two carbonyls), ωB97M-V is off by a mean of 0.22 eV (2.3%), which passes the limit of 5% that was set beforehand, as do its trends."], "members": [{"member": "WO2", "note": "In ωB97M-V, WO2 is a mixture of spins (⟨S²⟩ is 0.44, against 0.00 for a pure singlet), and no energy is corrected for that.", "ωB97M-V": 8.89, "PBE0-D3(BJ)": 8.78, "r²SCAN-D4": 8.73, "B2GP-PLYP-D3(BJ)": 8.66, "CCSD(T)": 8.68}, {"member": "WO2(NMe2)", "ωB97M-V": 8.8, "PBE0-D3(BJ)": 8.73, "r²SCAN-D4": 8.67, "B2GP-PLYP-D3(BJ)": 8.49, "CCSD(T)": 8.59}, {"member": "WO2(NMe2)2", "note": "In the reference determinant of B2GP-PLYP-D3(BJ), WO2(NMe2)2⁺ at the neutral's structure is a mixture of spins (⟨S²⟩ is 0.93, against 0.75 for a pure doublet), which makes B2GP-PLYP-D3(BJ) less sure.", "ωB97M-V": 8.44, "PBE0-D3(BJ)": 8.15, "r²SCAN-D4": 7.95, "B2GP-PLYP-D3(BJ)": 8.37}], "agreement": {"margin": 0.05, "all methods": {"on_each_member's_sign": {"agree": 3, "disagree": 0}, "on_each_pair's_order": {"agree": 2, "disagree": 0, "too_close_to_tell": 1}}, "PBE0-D3(BJ) against ωB97M-V": {"on_each_member's_sign": {"agree": 3, "disagree": 0}, "on_each_pair's_order": {"agree": 2, "disagree": 0, "too_close_to_tell": 1}, "mean_difference": -0.157, "mean_absolute_difference_as_percent_of_the_mean_size": 1.8, "mean_absolute_difference_in_changes_between_members_as_percent_of_their_mean_size": 48.9}, "r²SCAN-D4 against ωB97M-V": {"on_each_member's_sign": {"agree": 3, "disagree": 0}, "on_each_pair's_order": {"agree": 3, "disagree": 0}, "mean_difference": -0.26, "mean_absolute_difference_as_percent_of_the_mean_size": 3.0, "mean_absolute_difference_in_changes_between_members_as_percent_of_their_mean_size": 80.0}, "B2GP-PLYP-D3(BJ) against ωB97M-V": {"on_each_member's_sign": {"agree": 3, "disagree": 0}, "on_each_pair's_order": {"agree": 3, "disagree": 0}, "mean_difference": -0.203, "mean_absolute_difference_as_percent_of_the_mean_size": 2.3, "mean_absolute_difference_in_changes_between_members_as_percent_of_their_mean_size": 53.3}, "CCSD(T) against ωB97M-V": {"on_each_member's_sign": {"agree": 2, "disagree": 0}, "on_each_pair's_order": {"agree": 1, "disagree": 0}, "mean_difference": -0.21, "mean_absolute_difference_as_percent_of_the_mean_size": 2.4, "mean_absolute_difference_in_changes_between_members_as_percent_of_their_mean_size": 0.0}}}, {"quantity": "the adiabatic ionisation energy, in eV", "methods_and_checks": ["Single points in PySCF, in a triple-zeta basis with diffuse functions (quadruple zeta for CCSD(T)), on ωB97X-D3(BJ) structures, with a shared spin–orbit shift and, unless the value is vertical, zero-point energy. A member may never have been made. Each ion has the lowest form that any start reached. Other isomers weren't searched for, and may lie lower. The check that follows covers only the members that are marked as within it. On 23 measured adiabatic ionisation energies of transition metals' compounds (small oxides, carbonyls, Cp compounds and three monofluorides), ωB97M-V is off by a mean of 0.22 eV (2.9%), which passes the limit of 5% that was set beforehand, as do its trends."], "members": [{"member": "WO2", "note": "In ωB97M-V, WO2 is a mixture of spins (⟨S²⟩ is 0.44, against 0.00 for a pure singlet), and no energy is corrected for that.", "ωB97M-V": 8.83, "PBE0-D3(BJ)": 8.71, "r²SCAN-D4": 8.69, "B2GP-PLYP-D3(BJ)": 8.59, "CCSD(T)": 8.68}, {"member": "WO2(NMe2)", "ωB97M-V": 8.24, "PBE0-D3(BJ)": 8.09, "r²SCAN-D4": 8.02, "B2GP-PLYP-D3(BJ)": 7.86, "CCSD(T)": 8.03}, {"member": "WO2(NMe2)2", "ωB97M-V": 8.22, "PBE0-D3(BJ)": 8.02, "r²SCAN-D4": 7.85, "B2GP-PLYP-D3(BJ)": 8.16}], "agreement": {"margin": 0.05, "all methods": {"on_each_member's_sign": {"agree": 3, "disagree": 0}, "on_each_pair's_order": {"agree": 2, "disagree": 1}}, "PBE0-D3(BJ) against ωB97M-V": {"on_each_member's_sign": {"agree": 3, "disagree": 0}, "on_each_pair's_order": {"agree": 2, "disagree": 0, "too_close_to_tell": 1}, "mean_difference": -0.157, "mean_absolute_difference_as_percent_of_the_mean_size": 1.9, "mean_absolute_difference_in_changes_between_members_as_percent_of_their_mean_size": 13.1}, "r²SCAN-D4 against ωB97M-V": {"on_each_member's_sign": {"agree": 3, "disagree": 0}, "on_each_pair's_order": {"agree": 2, "disagree": 0, "too_close_to_tell": 1}, "mean_difference": -0.243, "mean_absolute_difference_as_percent_of_the_mean_size": 2.9, "mean_absolute_difference_in_changes_between_members_as_percent_of_their_mean_size": 37.7}, "B2GP-PLYP-D3(BJ) against ωB97M-V": {"on_each_member's_sign": {"agree": 3, "disagree": 0}, "on_each_pair's_order": {"agree": 2, "disagree": 0, "too_close_to_tell": 1}, "mean_difference": -0.227, "mean_absolute_difference_as_percent_of_the_mean_size": 2.7, "mean_absolute_difference_in_changes_between_members_as_percent_of_their_mean_size": 52.5}, "CCSD(T) against ωB97M-V": {"on_each_member's_sign": {"agree": 2, "disagree": 0}, "on_each_pair's_order": {"agree": 1, "disagree": 0}, "mean_difference": -0.18, "mean_absolute_difference_as_percent_of_the_mean_size": 2.1, "mean_absolute_difference_in_changes_between_members_as_percent_of_their_mean_size": 10.2}}}, {"quantity": "the adiabatic electron affinity, in eV", "methods_and_checks": ["Single points in PySCF, in a triple-zeta basis with diffuse functions (quadruple zeta for CCSD(T)), on ωB97X-D3(BJ) structures, with a shared spin–orbit shift and, unless the value is vertical, zero-point energy. A member may never have been made. Each ion has the lowest form that any start reached. Other isomers weren't searched for, and may lie lower. The check that follows covers only the members that are marked as within it. On 36 measured adiabatic electron affinities of transition metals' compounds (mostly oxides and carbonyls, with only two halides), ωB97M-V is off by a mean of 0.20 eV (9.8%), which passes the limit of 12% that was set beforehand, as do its trends."], "members": [{"member": "WO2", "note": "It's within the check. In ωB97M-V, WO2 is a mixture of spins (⟨S²⟩ is 0.44, against 0.00 for a pure singlet), and no energy is corrected for that. In the reference determinant of CCSD(T), WO2⁻ is a mixture of spins (⟨S²⟩ is 1.09, against 0.75 for a pure doublet), which makes CCSD(T) and B2GP-PLYP-D3(BJ) less sure.", "ωB97M-V": 2.18, "PBE0-D3(BJ)": 2.09, "r²SCAN-D4": 2.1, "B2GP-PLYP-D3(BJ)": 1.96, "CCSD(T)": 2.07}, {"member": "WO2(NMe2)", "ωB97M-V": 1.8, "PBE0-D3(BJ)": 1.62, "r²SCAN-D4": 1.55, "B2GP-PLYP-D3(BJ)": 1.69, "CCSD(T)": 1.8}, {"member": "WO2(NMe2)2", "ωB97M-V": 0.63, "PBE0-D3(BJ)": 0.46, "r²SCAN-D4": 0.38, "B2GP-PLYP-D3(BJ)": 0.29}], "agreement": {"margin": 0.05, "all methods": {"on_each_member's_sign": {"agree": 3, "disagree": 0}, "on_each_pair's_order": {"agree": 3, "disagree": 0}}, "PBE0-D3(BJ) against ωB97M-V": {"on_each_member's_sign": {"agree": 3, "disagree": 0}, "on_each_pair's_order": {"agree": 3, "disagree": 0}, "mean_difference": -0.147, "mean_absolute_difference_as_percent_of_the_mean_size": 9.5, "mean_absolute_difference_in_changes_between_members_as_percent_of_their_mean_size": 5.8}, "r²SCAN-D4 against ωB97M-V": {"on_each_member's_sign": {"agree": 3, "disagree": 0}, "on_each_pair's_order": {"agree": 3, "disagree": 0}, "mean_difference": -0.193, "mean_absolute_difference_as_percent_of_the_mean_size": 12.6, "mean_absolute_difference_in_changes_between_members_as_percent_of_their_mean_size": 11.0}, "B2GP-PLYP-D3(BJ) against ωB97M-V": {"on_each_member's_sign": {"agree": 3, "disagree": 0}, "on_each_pair's_order": {"agree": 3, "disagree": 0}, "mean_difference": -0.223, "mean_absolute_difference_as_percent_of_the_mean_size": 14.5, "mean_absolute_difference_in_changes_between_members_as_percent_of_their_mean_size": 14.8}, "CCSD(T) against ωB97M-V": {"on_each_member's_sign": {"agree": 2, "disagree": 0}, "on_each_pair's_order": {"agree": 1, "disagree": 0}, "mean_difference": -0.055, "mean_absolute_difference_as_percent_of_the_mean_size": 2.8, "mean_absolute_difference_in_changes_between_members_as_percent_of_their_mean_size": 28.9}}}, {"quantity": "the peak of the total cross section for ionisation by electrons, in Å²", "methods_and_checks": ["The binary-encounter-Bethe (BEB) model, on PySCF's Hartree–Fock orbitals with its threshold moved to DFT's ionisation energy, or on G₀W₀'s levels from ωB97X-D3(BJ). Both have core potentials beyond Ne. On 1 measured peak cross section of a transition metal's compound, BEB on Hartree–Fock's levels is off by 0.30 Å² (2.0%), but that is too few to judge."], "members": [{"member": "WO2", "note": "In ωB97M-V, WO2 is a mixture of spins (⟨S²⟩ is 0.44, against 0.00 for a pure singlet), and no energy is corrected for that.", "BEB on Hartree–Fock's levels": 7.25, "BEB on G₀W₀'s levels": 8.22}, {"member": "WO2(NMe2)", "BEB on Hartree–Fock's levels": 13.5, "BEB on G₀W₀'s levels": 16.0}, {"member": "WO2(NMe2)2", "BEB on Hartree–Fock's levels": 20.9, "BEB on G₀W₀'s levels": 24.6}], "agreement": {"BEB on G₀W₀'s levels against BEB on Hartree–Fock's levels": {"on_each_member's_sign": {"agree": 3, "disagree": 0}, "on_each_pair's_order": {"agree": 3, "disagree": 0}, "mean_difference": 2.39, "mean_absolute_difference_as_percent_of_the_mean_size": 17.2, "mean_absolute_difference_in_changes_between_members_as_percent_of_their_mean_size": 20.0}}}, {"quantity": "the mean static electronic polarisability, in Å³", "methods_and_checks": ["ωB97M-V without its VV10 term, in PySCF, with all electrons in x2c-TZVPPall and diffuse functions. The polarisability is the electronic part alone, from the dipole in small static fields. The check that follows covers only the members that are marked as within it. On 16 measured polarisabilities (of hydrides, halides, three metallocenes and OsO4), ωB97M-V is off by a mean of 0.31 Å³ (3.6%), which passes the limit of 6% that was set beforehand, as do its trends."], "members": [{"member": "WO2", "note": "In ωB97M-V, WO2 is a mixture of spins (⟨S²⟩ is 0.44, against 0.00 for a pure singlet), and no energy is corrected for that.", "ωB97M-V": 8.46}, {"member": "WO2(NMe2)", "ωB97M-V": 12.0}, {"member": "WO2(NMe2)2", "ωB97M-V": 17.3}]}]}